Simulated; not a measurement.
{"formula": "Hf2TiInC", "space_group": "P4/mmm", "property": "relaxed structure and formation energy", "method": {"name": "r²SCAN", "program": "dft", "known_error": "On alloys and other crystals with few anions or none in our tests, it missed measured formation enthalpies by 0.05 eV per atom and volumes by 1.5% on average. Its competing phases and elements may have used any of our builds. Put on one zero, their energies agreed within 0.13 meV per atom in nine of ten, but about one magnetic run in fifty ended in another state."}, "notes": ["A learned potential took the relaxation's first steps, and DFT finished it. No distortion of lower symmetry was looked for, except any that an order of spins or orbitals brings, so the crystal may be unstable against one.", "The values with spin–orbit coupling rest on a further run, with no atom moved and the spins started along c. All the others leave it out.", "The hull is built from a list of measured and predicted phases of these elements, in the same method. Most of those were relaxed by a learned potential and then loosely by DFT, which in a few left the potential's cell as it was.", "In our tests the cohesive energies of 22 transition metals missed by 0.4 eV per atom on average, and a compound carries its elements' errors in proportion.", "The states at the Fermi level are averaged over about 0.1 eV.", "Our list of phases has no other structure of this formula, so none was compared.", "r²SCAN can give a metal moments that are too large, or that the real one lacks, and can choose the wrong order."], "caution": "Some of these results are doubtful; see the notes after them.", "values": {"formation_energy_eV_per_atom": -0.586, "energy_above_hull_meV_per_atom": 71, "cohesive_energy_eV_per_atom": 6.07, "band_gap_eV": 0.0, "states_at_fermi_level_per_eV_per_atom": 0.57, "unenhanced_sommerfeld_coefficient_mJ_per_K2_per_mol_of_atoms": 1.35, "density_g_per_cm3": 10.23, "volume_Å3_per_atom": 17.26, "magnetic_order": "antiferromagnetic", "kind_of_order_is_decided_in_this_method": false, "net_moment_μB_per_formula_unit": 0.0, "formation_energy_with_spin_orbit_eV_per_atom": -0.589, "band_gap_with_spin_orbit_eV": 0.0, "states_at_fermi_level_with_spin_orbit_per_eV_per_atom": 0.58, "dimensions_of_bonding": 3, "is_polar": false, "nearest_neighbours_Å": {"Ti–C": 2.12, "Hf–C": 2.26, "Hf–In": 3.1}, "neighbours": {"Hf": "2 C at 2.26 Å (180° apart), 4 Ti at 3.10 Å, 4 In at 3.10 Å and 4 Hf at 3.19 Å", "Ti": "2 C at 2.12 Å (180° apart), 8 Hf at 3.10 Å and 4 In at 3.19 Å", "In": "8 Hf at 3.10 Å and 4 Ti at 3.19 Å [cuboctahedron]", "C": "2 Ti at 2.12 Å and 4 Hf at 2.26 Å [CTi₂Hf₄ octahedron]"}, "lowest_mixture_of_other_formulas": [{"formula": "Hf2InC", "space_group": "P6_3/mmc", "share_of_atoms": 0.686, "formation_energy_eV_per_atom": -0.819, "structure_is_from": "the Materials Project"}, {"formula": "HfTi2", "space_group": "P6/mmm", "share_of_atoms": 0.171, "formation_energy_eV_per_atom": -0.017, "structure_is_from": "OQMD"}, {"formula": "Ti3InC", "space_group": "Pm-3m", "share_of_atoms": 0.143, "formation_energy_eV_per_atom": -0.645, "structure_is_from": "the Materials Project"}], "energy_above_that_mixture_meV_per_atom": 71}, "structure": {"cell": {"a": 4.513, "c": 4.236}, "sites": [["Hf", "2e", 0, 0.5, 0.5], ["Ti", "1a", 0, 0, 0], ["In", "1c", 0.5, 0.5, 0], ["C", "1b", 0, 0, 0.5]], "relaxed_in": "r²SCAN", "before_relaxation": {"source": "a calculated one from the Alexandria database", "space_group": "P4/mmm", "cell": {"a": 4.517, "c": 4.271}, "sites": [["Hf", "2e", 0, 0.5, 0.5], ["Ti", "1a", 0, 0, 0], ["In", "1c", 0.5, 0.5, 0], ["C", "1b", 0, 0, 0.5]]}}, "notes_on_the_results": {"notes": ["The formation energy is relative to hcp Hf, ω-Ti (lower in r²SCAN than its usual form), tetragonal In and graphite.", "The magnetic order is undecided, since the lowest states are too close to rank with confidence."]}, "run_times": {"relaxation_and_ground_state": ["The learned potential PET-MAD, first guess at the structure, which DFT may not use (5 atoms): 9 s on 4 vCPUs (AMD EPYC).", "r²SCAN single point, 12 runs: from 7 s (5 atoms, 96 k-points, spin-polarised) to 40 s (10 atoms, 504 k-points, spin-polarised) on 4 vCPUs (AMD EPYC), summing to 3.9 min.", "r²SCAN single point, 2 runs (spin-polarised): 15 s (20 atoms, 128 k-points, light settings) and 22 s (10 atoms, 504 k-points) on 16 vCPUs (AMD EPYC).", "r²SCAN relaxation (5 atoms, 432 k-points, spin-polarised, 5 steps): 22 s on 4 vCPUs (AMD EPYC).", "r²SCAN relaxation, 3 runs (10 atoms, 216 k-points, spin-polarised): from 18 s (5 steps) to 19 s (4 steps) on 16 vCPUs, summing to 55 s.", "r²SCAN relaxation (10 atoms, 216 k-points, spin-polarised, 6 steps): 58 s on 16 vCPUs (AMD EPYC).", "r²SCAN single point with band energies (10 atoms, 504 k-points, bands at 153 k-points, spin-polarised): 20 s on 16 vCPUs (AMD EPYC).", "r²SCAN single point with density of states (10 atoms, 175 k-points, 1,400-point k-mesh for the density of states, spin-polarised): 14 s on 16 vCPUs (AMD EPYC).", "r²SCAN+SOC single point with density of states (10 atoms, 175 k-points, 1,400-point k-mesh for the density of states): 49 s on 16 vCPUs (AMD EPYC).", "Together these used 80 vCPU-minutes."]}}